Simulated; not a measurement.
{"reaction": "[CoF₄(H₂O)₂]⁻ + F⁻ ⇌ [CoF₅(H₂O)]²⁻ + H₂O", "what": "Binding of F⁻, to give Co(III) with 5 × fluoride, at a net charge of −2", "ligand": {"name": "fluoride", "as_a_neutral_molecule": "HF", "SMILES_without_its_movable_protons,_and_with_its_donors_numbered": "[F-:1]"}, "about": "An equilibrium in water at 25 °C and infinite dilution, of the sort that decides what wet etches, cleans and polishes dissolve and keep in solution. A complex here has one central atom, and is given in its lowest form found, with whatever number of bound waters that has. Ions and ligands are crossed to fill series, so many of these species would really precipitate, polymerise or react further, or form too slowly to be seen, and none of that is considered.", "series": ["Binding of F⁻, to give M(III) with 5 × fluoride, at a net charge of −2", "Binding of L, with a charge of −1, to give Co(III) with 5 × L, at a net charge of −2", "Binding of F⁻, to give Co(III) with n × fluoride, at a net charge of +3 − n"], "method": {"solvent": "There are two models of the water, both inside a continuum. The fuller one gives each solute 12 explicit outer waters, beyond any that are bound to its centre. The other has no outer waters. The continuum has no hydrogen bonds, and hydrates small or highly charged ions too weakly, so without outer waters a reaction that neutralises charge is often too favourable by many powers of ten.", "structures": "The learned potential OrbMol-v2, with a cheap continuum and corrections from DFT, searched the number of bound waters, the donors, the protons' places, the shape and the conformation. The lowest forms were then relaxed in B3LYP-D4 by PySCF, in C-PCM water with SMD's radii, with def2-SVP on H to F, def2-TZVP on heavier atoms (less the main groups' f functions), and diffuse functions on N, chalcogens and halogens. They were ranked by their free energy in ωB97M-V, the main method, less 8 kJ/mol for each bound water, which is our estimate of its gain from outer waters. The lowest was given outer waters, as were any close second and any likely form with one or two more bound waters, which may last only among outer ones. The lowest of those was then taken, by that method and the potential's vibrations, or by DFT's own where those were in doubt. It's used in every method. The model with no outer waters uses the form from which that cluster was begun, which needn't be its own lowest. Except under its clusters, a species is described below as it is with no outer waters.", "outer_waters": "The learned potential searched about 250 arrangements of the outer waters on that form, and B3LYP-D4 relaxed the whole of the likeliest cluster in which the solute keeps its protons and ligands. Its vibrations are from one-sided differences of DFT's forces, less the potential's estimate of their anharmonic error. A solute X has the chemical potential of X(H₂O)₁₂, less that of (H₂O)₁₂ at a twelfth of the liquid's concentration. One minimum so stands for the liquid's many arrangements. Bound waters may come off as it relaxes, which leaves more than 12 outer ones, and those further ones are subtracted at water's own chemical potential. The solute's conformation isn't searched again among the waters, so it may keep an inner hydrogen bond that they would really open. A free ligand, or an ion with only water's ligands, usually has the mean of two or three independent searches. Any CCSD(T) value with outer waters is ωB97M-V's, plus what CCSD(T) changes in the reaction without them, in which each proton is for this counted as H₃O⁺ less H₂O. There is none if a species has another form among the waters.", "free_energies": "All methods share the terms for nuclear motion: a rigid rotor with B3LYP-D4's unscaled harmonic vibrations, from differences of its forces, with Grimme's free-rotor entropy for modes under about 100 cm⁻¹. Small imaginary wavenumbers, which waters' nearly free turns often give, count as real. The terms include the spin's multiplicity and the symmetry number, which for a complex and its clusters is that of its donors on the nearest ideal polyhedron, halved if it's chiral and its ligand isn't. A linear complex has the whole molecule's, if that is larger. Other forms, conformers and orbital degeneracy aren't counted. Solutes are at 1 mol/L, and water is the pure liquid.", "stand_ins": "So it searched again, with a closed-shell element standing in for the centre, for the forms and outer waters of [CoF₄(H₂O)₂]⁻, and for the forms and outer waters of [CoF₅(H₂O)]²⁻. DFT relaxed both results with the real element, and the second was taken if it was clearly lower or a new form.", "energies": "Final energies are single points by PySCF, in the def2-TZVPD basis with density fitting, in SMD's continuum of water at 25 °C, with SMD18's radii for Br and I and at least 2 Å for each metal. Elements past Kr have def2's scalar-relativistic core potentials, and there is no other relativity, no spin–orbit coupling and no counterpoise correction. The second continuum is C-PCM, with 1.2 times the van der Waals radii (1.32 Å for H, and at least 2.4 Å for metals) and no surface tensions. The values in a vacuum are on the same structures. There most ions with two or more negative charges don't bind their last electrons, which only the basis holds in. CCSD(T) is a composite estimate of its basis limit in a vacuum, with ωB97M-V's solvation energy added: Hartree–Fock in quadruple zeta, MP2's correlation extrapolated from triple and quadruple zeta (both by PySCF), and Psi4's DLPNO-CCSD(T) less its local MP2 in triple zeta, with its normal cut-offs, but for a tight one on pairs and looser ones on triples. The bases are jun-cc-pV(n+d)Z for H, B to F and Al to Cl, cc-pwCVnZ for the d block, and aug-cc-pwCVnZ less its highest diffuse shell for the heavier p block, with core potentials from Cu on. The d block's outer cores and the heavier p block's d shells are correlated, and other cores are frozen. On 14 small reactions of ours, the local approximation was 0.014 eV (0.6% of their mean size) from canonical CCSD(T) on average, and at most 0.04 eV (3%), and bound every complex a little too weakly.", "water": "With outer waters, a water molecule's chemical potential is the step from (H₂O)₁₂ to (H₂O)₁₃, by the means of about 16 searches of each. Without them, it's that of one molecule in the continuum, at 55.34 mol/L.", "properties": "Charges, spins and Wiberg's bond orders are of ωB97M-V's orbitals in SMD, in intrinsic atomic orbitals that are built on the free atoms' Hartree–Fock orbitals. The frontier levels are that calculation's too, where the lowest empty one is often a diffuse state, and the dipole is about the centre of mass.", "tests": "Of 464 species that were searched again with twice the starts, 13 came out over 14 kJ/mol lower with outer waters, which is 2.5 powers of ten in a constant, and 13 as much higher. The largest fall was 25 kJ/mol. Of 925 searches of outer waters on ions that had several, 1 ended over 25 kJ/mol above their middle one, or the lower of two. Such a stray is left out, but wouldn't be noticed in a complex with a ligand, which nearly always has only one. In 189 reactions with no outer waters, ωB97M-V/def2-QZVPPD was 2.9 kJ/mol from the main method on average (4.2% of their free energies' mean size). In 189 reactions with no outer waters, ωB97M-V by Psi4 was 0.9 kJ/mol from the main method on average (1.3% of their free energies' mean size).", "runs": "The runs below include those on rival forms, whose warnings needn't apply to the forms that are used."}, "results": [{"model": "with 12 outer waters", "equation": "[CoF₄(H₂O)₂]⁻ + F⁻ ⇌ [CoF₅(H₂O)]²⁻ + H₂O", "known_error": "Against 553 binding constants that were measured, or follow from measured constants, ωB97M-V's values with 12 outer waters were 2.5 powers of ten off on average (50% of their mean size), with a mean error of +1.8. The other methods' average misses were: PBE0-D3(BJ) 3.3, r²SCAN-D4 2.9, CCSD(T) 2.5 (on 131). Between like-charged cases that differ only in the ion or the ligand, the 2741 changes were off by 67% of their measured mean size, and 92% of the 1754 of a power of ten or more had the right sign. Within one oxidation state, the 2708 changes were off by 67% of their measured mean size, and 92% of the 1736 of a power of ten or more had the right sign. The check of ωB97M-V, whose marks were 2 powers of ten, 50% and 85%, was missed. For the 270 with a ligand that we class, like this one, as binding by one donor, the mean error was +0.3, with a standard deviation of 1.9. For the 12 with this case's charges, the mean error was −0.8, with a standard deviation of 2.0. For the 2 with this ion, the mean error was +4.0. For the 44 with this ligand, the mean error was +0.1, with a standard deviation of 1.5.", "scatter": "Independent searches of one solute's outer waters scatter by about 6 kJ/mol, which here is a standard deviation of about 1.5 in the value.", "log₁₀ K of binding": {"ωB97M-V": -1.5, "PBE0-D3(BJ)": -2.8, "r²SCAN-D4": -2.9, "CCSD(T)": -1.2}, "agreement": "The 4 methods agree in sign, and span 1.7, or 113% of ωB97M-V's value. They share the structures and the model of the water, whose errors aren't in that spread."}, {"model": "with no outer waters", "equation": "[CoF₄(H₂O)₂]⁻ + F⁻ ⇌ [CoF₅(H₂O)]²⁻ + H₂O", "known_error": "Against 553 binding constants that were measured, or follow from measured constants, ωB97M-V's values with no outer waters were 9.3 powers of ten off on average (185% of their mean size), with a mean error of +9.3. The other methods' average misses were: PBE0-D3(BJ) 10.0, r²SCAN-D4 10.1, LC-ωPBE-D3(BJ) 10.4, CCSD(T) 9.1 (on 188). Between like-charged cases that differ only in the ion or the ligand, the 2741 changes were off by 121% of their measured mean size, and 93% of the 1754 of a power of ten or more had the right sign. Within one oxidation state, the 2708 changes were off by 120% of their measured mean size, and 93% of the 1736 of a power of ten or more had the right sign. The check of ωB97M-V, whose marks were 2 powers of ten, 50% and 85%, was missed. For the 270 with a ligand that we class, like this one, as binding by one donor, the mean error was +6.9, with a standard deviation of 5.1. For the 12 with this case's charges, the mean error was +3.5, with a standard deviation of 5.4. For the 2 with this ion, the mean error was +27.5. For the 44 with this ligand, the mean error was +14.4, with a standard deviation of 3.7.", "log₁₀ K of binding": {"ωB97M-V": 8.4, "PBE0-D3(BJ)": 8.0, "r²SCAN-D4": 8.7, "LC-ωPBE-D3(BJ)": 7.4, "CCSD(T)": 8.7}, "agreement": "The 5 methods agree in sign, and span 1.3, or 15% of ωB97M-V's value. They share the structures and the model of the water, whose errors aren't in that spread.", "in_another_continuum": {"ωB97M-V in C-PCM": 7.8}}], "free_energy's_parts_kJ_per_mol": {"ωB97M-V energy in a vacuum": 228.3, "ωB97M-V SMD solvation": -273.7, "B3LYP-D4 nuclear motion, with spin and symmetry": -2.5, "total with no outer waters": -47.9, "ωB97M-V change to the model with outer waters": 56.4, "total with 12 outer waters": 8.5}, "species": [{"species": "[CoF₄(H₂O)₂]⁻", "spin": "singlet", "spins_tried": ["singlet", "quintet"], "coordination_number": 6, "shape": "octahedral", "opposite_each_other": ["F and F", "F and H₂O", "F and H₂O"], "bonds_to_the_centre": [{"donor": "F", "B3LYP-D4_lengths_Å": [1.837, 1.838, 1.858, 1.858], "ωB97M-V_bond_orders": [0.42, 0.42, 0.37, 0.37]}, {"donor": "H₂O", "B3LYP-D4_lengths_Å": [1.967, 1.968], "ωB97M-V_bond_orders": [0.28, 0.28]}], "ωB97M-V_charges_e": {"Co": 1.61, "F, on average": -0.73, "H₂O, on average": 0.16}, "most_positive_proton": {"on": "O", "ωB97M-V_charge_e": 0.437, "B3LYP-D4_bond_length_Å": 0.974}, "ωB97M-V_levels_eV": {"highest filled": -10.894, "lowest empty": 0.392}, "ωB97M-V_dipole_D": 9.71, "ωB97M-V_SMD_solvation_energy_kJ_per_mol": -364.1, "CCSD_T1_diagnostic": 0.0267, "B3LYP-D4_zero_point_energy_kJ_per_mol": 155.6, "symmetry_number": 2, "searched": {"relaxations by the learned potential": 1503, "constitutions ranked by DFT": 39, "forms that DFT began to relax": 46}, "other_forms": [{"form": "[CoF₄(H₂O)₂]⁻", "spin": "quintet", "shape": "octahedral", "donors": {"F": 4, "H₂O": 2}, "free_energy_above_it_with_no_outer_waters_kJ_per_mol": {"ωB97M-V": -13.4, "PBE0-D3(BJ)": -55.0, "r²SCAN-D4": -20.7, "LC-ωPBE-D3(BJ)": -22.7}}, {"form": "[CoF₄(H₂O)]⁻", "spin": "quintet", "shape": "trigonal bipyramidal", "donors": {"F": 4, "H₂O": 1}, "free_energy_above_it_with_no_outer_waters_kJ_per_mol": {"ωB97M-V": -10.2, "PBE0-D3(BJ)": -58.7, "r²SCAN-D4": -18.1, "LC-ωPBE-D3(BJ)": -28.4}}], "forms_compared_with_outer_waters": {"about": "Each is from its own search, and as DFT left it. Their free energies are by ωB97M-V and the learned potential's vibrations, and are unsure by about 10 kJ/mol. ", "forms": [{"form": "[CoF₄(H₂O)₂]⁻", "spin": "singlet", "shape": "octahedral", "donors": {"F": 4, "H₂O": 2}, "free_energy_kJ_per_mol": 0}, {"form": "[CoF₄(H₂O)₂]⁻", "spin": "quintet", "shape": "octahedral", "donors": {"F": 4, "H₂O": 2}, "free_energy_kJ_per_mol": 9}]}, "its_clusters_with_outer_waters": [{"hydrogen_bonds_given_to_the_outer_waters": 4, "hydrogen_bonds_taken_from_them": 9, "ωB97M-V_charge_on_them_e": -0.13, "B3LYP-D4_bonds_to_the_centre_Å": {"F": [1.852, 1.861, 1.868, 1.868], "H₂O": [1.931, 1.936]}, "ωB97M-V_chemical_potential_less_that_with_no_outer_waters_kJ_per_mol": -55.9}]}, {"species": "F⁻", "spin": "singlet", "ωB97M-V_most_negative_donor's_charge_e": -1.0, "ωB97M-V_levels_eV": {"highest filled": -10.196, "lowest empty": 3.901}, "ωB97M-V_dipole_D": 0.0, "ωB97M-V_SMD_solvation_energy_kJ_per_mol": -358.7, "CCSD_T1_diagnostic": 0.0207, "B3LYP-D4_zero_point_energy_kJ_per_mol": 0.0, "symmetry_number": 1, "its_clusters_with_outer_waters": [{"hydrogen_bonds_given_to_the_outer_waters": 0, "hydrogen_bonds_taken_from_them": 5, "ωB97M-V_charge_on_them_e": -0.36, "ωB97M-V_chemical_potential_less_that_with_no_outer_waters_kJ_per_mol": -73.5}, {"hydrogen_bonds_given_to_the_outer_waters": 0, "hydrogen_bonds_taken_from_them": 4, "ωB97M-V_charge_on_them_e": -0.35, "ωB97M-V_chemical_potential_less_that_with_no_outer_waters_kJ_per_mol": -68.4}, {"hydrogen_bonds_given_to_the_outer_waters": 0, "hydrogen_bonds_taken_from_them": 4, "ωB97M-V_charge_on_them_e": -0.33, "ωB97M-V_chemical_potential_less_that_with_no_outer_waters_kJ_per_mol": -70.5}]}, {"species": "[CoF₅(H₂O)]²⁻", "spin": "singlet", "spins_tried": ["singlet", "quintet"], "coordination_number": 6, "shape": "octahedral", "opposite_each_other": ["F and F", "F and F", "F and H₂O"], "bonds_to_the_centre": [{"donor": "F", "B3LYP-D4_lengths_Å": [1.849, 1.868, 1.869, 1.873, 1.874], "ωB97M-V_bond_orders": [0.4, 0.36, 0.36, 0.35, 0.35]}, {"donor": "H₂O", "B3LYP-D4_lengths_Å": [1.981], "ωB97M-V_bond_orders": [0.27]}], "ωB97M-V_charges_e": {"Co": 1.63, "F, on average": -0.75, "H₂O": 0.14}, "most_positive_proton": {"on": "O", "ωB97M-V_charge_e": 0.43, "B3LYP-D4_bond_length_Å": 0.974}, "ωB97M-V_levels_eV": {"highest filled": -10.483, "lowest empty": 0.83}, "ωB97M-V_dipole_D": 8.76, "ωB97M-V_SMD_solvation_energy_kJ_per_mol": -965.7, "CCSD_T1_diagnostic": 0.0261, "B3LYP-D4_zero_point_energy_kJ_per_mol": 92.7, "symmetry_number": 4, "searched": {"relaxations by the learned potential": 1584, "constitutions ranked by DFT": 24, "forms that DFT began to relax": 28}, "other_forms": [{"form": "[CoF₅(H₂O)]²⁻", "spin": "quintet", "shape": "octahedral", "donors": {"F": 5, "H₂O": 1}, "free_energy_above_it_with_no_outer_waters_kJ_per_mol": {"ωB97M-V": -11.5, "PBE0-D3(BJ)": -54.1, "r²SCAN-D4": -18.1, "LC-ωPBE-D3(BJ)": -21.9}}, {"form": "[CoF₅]²⁻", "spin": "quintet", "shape": "trigonal bipyramidal", "donors": {"F": 5}, "free_energy_above_it_with_no_outer_waters_kJ_per_mol": {"ωB97M-V": -15.8, "PBE0-D3(BJ)": -65.8, "r²SCAN-D4": -24.2, "LC-ωPBE-D3(BJ)": -35.8}}], "B3LYP-D4_harmonic_wavenumbers_cm⁻¹": "126 172 177 213 228 230 260 281 283 290 385 427 476 502 503 515 651 708 1595 3708 3775", "B3LYP-D4_atoms_Å": "Co 0.000 0.000 0.000; F 0.793 -0.164 -1.663; F -0.990 -1.575 -0.232; F -1.425 1.000 -0.692; F 0.927 1.584 0.345; F 1.364 -0.987 0.812; O -0.887 0.161 1.764; H -1.345 -0.689 1.892; H -1.603 0.808 1.631", "forms_compared_with_outer_waters": {"about": "Each is from its own search, and as DFT left it. Their free energies are by ωB97M-V and the learned potential's vibrations, and are unsure by about 10 kJ/mol. ", "forms": [{"form": "[CoF₅(H₂O)]²⁻", "spin": "singlet", "shape": "octahedral", "donors": {"F": 5, "H₂O": 1}, "free_energy_kJ_per_mol": 0}, {"form": "[CoF₅(H₂O)]²⁻", "spin": "quintet", "shape": "octahedral", "donors": {"F": 5, "H₂O": 1}, "free_energy_kJ_per_mol": 4}, {"form": "[CoF₅]²⁻", "spin": "quintet", "shape": "trigonal bipyramidal", "donors": {"F": 5}, "free_energy_kJ_per_mol": 10}]}, "its_clusters_with_outer_waters": [{"hydrogen_bonds_given_to_the_outer_waters": 2, "hydrogen_bonds_taken_from_them": 8, "ωB97M-V_charge_on_them_e": -0.36, "B3LYP-D4_bonds_to_the_centre_Å": {"F": [1.854, 1.859, 1.862, 1.877, 1.878], "H₂O": [1.93]}, "ωB97M-V_chemical_potential_less_that_with_no_outer_waters_kJ_per_mol": -79.3}], "the_first_cluster's_B3LYP-D4_atoms_Å": "Co 0.000 0.000 0.000; F 0.906 0.615 -1.502; F -0.388 -1.609 -0.834; F -1.588 0.761 -0.653; F 0.366 1.605 0.870; F 1.588 -0.743 0.670; O -0.907 -0.615 1.589; H -1.639 -1.263 1.388; H -1.347 0.138 2.091; O 4.125 -0.167 0.059; H 3.188 -0.399 0.267; H 4.543 -0.039 0.924; O 3.065 2.144 -1.110; H 2.202 1.684 -1.255; H 3.616 1.427 -0.725; O -2.587 2.874 0.672; H -1.930 3.588 0.639; H -2.181 2.146 0.145; O -3.888 -0.525 -0.764; H -3.062 0.020 -0.716; H -4.622 0.085 -0.600; O 2.963 3.950 0.997; H 2.732 3.381 1.758; H 3.011 3.319 0.237; O -0.280 2.512 4.589; H 0.554 2.375 4.070; H -0.155 2.005 5.406; O -2.981 -2.264 1.125; H -3.542 -2.287 1.914; H -3.460 -1.685 0.481; O -2.147 1.307 2.934; H -2.339 1.963 2.224; H -1.503 1.750 3.538; O -2.332 -2.154 -2.573; H -1.595 -1.938 -1.953; H -3.091 -1.692 -2.175; O 1.872 2.107 2.950; H 2.236 1.221 3.175; H 1.300 1.904 2.167; O 0.174 4.153 0.142; H 1.074 4.397 0.434; H 0.173 3.181 0.295; O 2.494 -0.605 3.176; H 2.077 -0.719 2.289; H 1.884 -1.031 3.797"}], "run_times": ["a search by a learned potential (OrbMol-v2, with a cheap continuum), with single points by B3LYP-D4 in C-PCM water in PySCF, 7 runs (3 to 14 atoms): 18 to 147 s each on 8 vCPUs (AMD EPYC).", "relaxation of the likeliest forms by B3LYP-D4 in C-PCM water, in PySCF, 9 runs (9 to 14 atoms): 115 to 674 s each on 8 vCPUs (AMD EPYC, Intel Xeon).", "a search by a learned potential (OrbMol-v2, with a cheap continuum), with single points and forces by B3LYP-D4 in C-PCM water in PySCF, 4 runs (9 to 14 atoms): 95 to 176 s each on 8 vCPUs (AMD EPYC, Intel Xeon).", "a search by a learned potential (OrbMol-v2, with a cheap continuum and a closed-shell stand-in for the centre), with single points by B3LYP-D4 in C-PCM water in PySCF, 4 runs (8 to 9 atoms): 68 to 85 s each on 8 vCPUs (AMD EPYC).", "relaxation of the likeliest forms by B3LYP-D4 in C-PCM water, in PySCF, 8 runs (3 to 9 atoms): 17 to 520 s each on 4 vCPUs (AMD EPYC, Intel Xeon).", "a search by a learned potential (OrbMol-v2, with a cheap continuum and a closed-shell stand-in for the centre), with single points and forces by B3LYP-D4 in C-PCM water in PySCF, 4 runs (9 to 11 atoms): 110 to 224 s each on 8 vCPUs (AMD EPYC, Intel Xeon).", "vibrations by B3LYP-D4 in C-PCM water, in PySCF, 6 runs (3 to 11 atoms): 5 to 431 s each on 4 vCPUs (AMD EPYC, Intel Xeon).", "def2-TZVPD single points in PySCF, in four functionals in SMD water, and in ωB97M-V also in C-PCM and a vacuum, 22 runs (1 to 11 atoms): 8 to 439 s each on 4 vCPUs (AMD EPYC, Intel Xeon).", "vibrations by B3LYP-D4 in C-PCM water, in PySCF (11 atoms): 125 s on 16 vCPUs (AMD EPYC).", "a search of outer waters by a learned potential (OrbMol-v2, with a cheap continuum), 8 runs (37 to 47 atoms): 409 to 767 s each on 32 vCPUs (AMD EPYC, Intel Xeon).", "relaxation with outer waters by B3LYP-D4 in C-PCM water, in PySCF, 13 runs (37 to 47 atoms): 219 to 1,769 s each on 16 vCPUs (AMD EPYC, Intel Xeon).", "a search of outer waters by a learned potential (OrbMol-v2, with a cheap continuum), with a closed-shell stand-in for the centre, 5 runs (42 to 47 atoms): 404 to 1,654 s each on 32 vCPUs (AMD EPYC, Intel Xeon).", "def2-TZVPD single points in PySCF, in three functionals in SMD water, 5 runs (42 to 47 atoms): 798 to 1,338 s each on 16 vCPUs (AMD EPYC, Intel Xeon).", "vibrations with outer waters by B3LYP-D4 in C-PCM water, in PySCF, 7 runs (37 to 47 atoms): 590 to 2,049 s each on 32 vCPUs (AMD EPYC, Intel Xeon).", "single point by B3LYP-D4 in C-PCM water, in PySCF (1 atoms): 10 s on 4 vCPUs (AMD EPYC).", "def2-TZVPD single points in PySCF, in three functionals in SMD water, 3 runs (37 atoms): 510 to 528 s each on 8 vCPUs (AMD EPYC)."]}